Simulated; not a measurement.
{"formula": "Zr2C", "space_group": "P-3m1", "property": "magnetic moments under pressure", "method": {"name": "r²SCAN, from cells of slightly less and more volume with the shape and atoms relaxed, at 0 K", "program": "dft", "known_error": "In our tests of r²SCAN on three strongly magnetic metals, the net moment's fall with pressure was within 12% of the measured one in two of them, but three times too small in YFe₂, and in 29 crystals whose d ln m/d ln V was 1 or more, another meta-GGA found no magnetic order in half, and typically differed by a factor of two in the rest."}, "caution": "Some of these results are doubtful; see the notes after them.", "values": {"log_moment_slope_with_log_volume": null, "hydrostatic_bulk_modulus_GPa": 118}, "structure": {"cell": {"a": 3.324, "c": 5.458}, "sites": [["Zr", "2d", "1/3", "2/3", 0.2324], ["C", "1a", 0, 0, 0]], "relaxed_in": "r²SCAN", "starting_structure": "a calculated one, made by putting other elements into a structure from the Materials Project or the Crystallography Open Database and relaxing it with the learned potential PET-OMat"}, "ground_state": {"method": "r²SCAN", "program": "dft", "energy_above_hull_meV_per_atom": 45, "magnetic_order": "antiferromagnetic"}, "notes_on_the_results": {"notes": ["With 2% less and more volume (steps of 0.02 in ln V), and the shape and atoms relaxed, in the same magnetic order, the pressure changes by +2.44 and −2.27 GPa, which is a bulk modulus of 118 GPa. Each 1% of volume changes a by 0.29% and c by 0.42%.", "The integral of the spin density's size, which is 0.28 μB per atom, changes by +2.38% when squeezed and by −1.34% when stretched. Those make no single slope, as where the spin state changes. The squeezed side alone gives a d ln m/d ln V of −1.19 and the stretched side −0.67, and neither counts as a result.", "The remaining notes are on the crystal's structure and ground state.", "The crystal lies 45 meV per atom above another structure of this formula, one built by analogy with a form of Ti₂C, in space group Fd-3m.", "Only some starts reach its moments, and DFT often gives such a metal moments that the real one lacks, so this one's may not be real."]}, "run_times": {"this_property": ["r²SCAN relaxation in a fixed cell, 7 runs (3 atoms, 4,356 k-points, spin-polarised): from 20 s (1 step) to 32 s (3 steps) on 16 vCPUs (AMD EPYC), summing to 3.0 min."]}}